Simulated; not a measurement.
{"material": "amorphous Al₅₂Ti₂₆Zr₁₃Bi₉ oxide", "nominal_atomic_percent": {"Al": 19.29, "Bi": 3.34, "O": 62.89, "Ti": 9.65, "Zr": 4.82}, "how_its_cells_were_made": "The learned potential PET-MAD-S 1.6 cooled 6 melts of about 100 atoms (starting temperature 3300 to 3800 K) at 72 to 83 K/ps, with its pressure corrected to DFT's, to 45% of their starting temperature, and then to 300 K in a few ps. VASP, in r²SCAN+rVV10 without spin, then relaxed each glass's atoms and volume at 0 K. Springs kept the hot anions from pairing. So fast a quench leaves more disorder than a real glass has, and the composition may really crystallise or unmix.", "cell": "Number 3 of 6. One cell's values scatter about the glass's.", "atoms_in_the_cell": {"Al": 19, "Bi": 3, "O": 63, "Ti": 10, "Zr": 5}, "structure": {"method": "A learned potential's quench, last relaxed in r²SCAN+rVV10 by our DFT code.", "cubic_cell_side_angstrom": 10.424, "positions_angstrom": {"Al": [[1.42, 5.89, 7.05], [3.61, 1.53, 4.49], [6.71, 7.3, 7.31], [7.45, 3.91, 2.89], [3.42, 6.98, 4.98], [0.36, 8.23, 6.04], [9.06, 1.42, 9.13], [5.75, 8.33, 3.99], [2.86, 9.04, 3.04], [4.48, 2.96, 2.41], [7.37, 1.13, 1.35], [1.74, 3.57, 4.7], [2.31, 8.83, 10.3], [0.82, 6.02, 10.42], [0.33, 3.61, 2.29], [4.06, 3.28, 10.1], [0.48, 9.78, 8.41], [9.5, 6.7, 8.47], [8.19, 9.96, 6.59]], "Bi": [[7.95, 4.16, 10.35], [8.88, 2.72, 5.66], [3.42, 9.82, 6.82]], "O": [[4.97, 6.87, 0.62], [2.3, 9.37, 8.59], [0.49, 8.65, 4.23], [0.56, 5.71, 8.59], [7.2, 8.1, 2.95], [4.03, 5.41, 5.55], [1.01, 9.93, 6.49], [10.26, 6.19, 5.98], [0.8, 2.08, 1.34], [4.0, 1.89, 0.88], [4.79, 4.77, 9.23], [9.24, 0.47, 5.24], [6.12, 0.15, 0.58], [7.31, 1.98, 8.85], [1.85, 4.33, 6.31], [8.83, 0.89, 0.41], [4.41, 8.38, 5.32], [5.63, 4.11, 3.39], [6.59, 6.81, 5.62], [9.03, 3.93, 1.98], [7.85, 4.88, 4.58], [0.51, 9.18, 10.23], [9.24, 6.85, 3.58], [2.2, 1.93, 5.6], [7.09, 5.51, 1.77], [8.88, 8.43, 5.69], [4.63, 9.21, 2.72], [9.62, 3.15, 9.34], [0.93, 4.42, 0.74], [1.1, 4.89, 3.5], [6.82, 2.8, 1.44], [6.76, 9.64, 4.93], [5.27, 7.43, 8.37], [0.4, 6.87, 1.61], [5.26, 0.07, 8.11], [5.76, 3.93, 6.47], [4.98, 1.37, 3.19], [9.3, 9.06, 1.7], [2.0, 7.32, 6.07], [9.29, 6.19, 10.21], [2.47, 3.43, 9.24], [2.38, 7.01, 10.26], [7.46, 8.05, 10.35], [3.04, 5.91, 7.93], [5.04, 6.62, 3.61], [7.51, 0.42, 2.91], [2.56, 7.34, 3.43], [4.54, 2.54, 8.45], [8.09, 6.23, 7.55], [4.15, 9.27, 10.33], [2.33, 9.73, 1.5], [4.25, 4.32, 1.24], [7.28, 1.22, 6.33], [9.25, 0.17, 7.92], [0.58, 1.07, 9.39], [3.11, 3.03, 3.6], [7.54, 2.52, 4.13], [2.73, 10.42, 4.11], [10.31, 8.13, 7.84], [4.89, 1.35, 5.7], [0.2, 2.7, 4.16], [10.39, 0.32, 2.91], [7.2, 8.92, 7.68]], "Ti": [[5.8, 5.07, 5.05], [6.44, 0.98, 4.47], [0.71, 6.74, 3.33], [4.41, 0.05, 1.3], [5.94, 1.66, 7.65], [0.07, 0.11, 1.07], [8.59, 6.46, 5.32], [4.06, 6.43, 9.42], [5.25, 5.78, 1.97], [0.96, 2.83, 10.03]], "Zr": [[0.84, 0.59, 4.72], [8.77, 9.37, 3.66], [6.08, 9.11, 9.5], [3.76, 4.14, 7.33], [8.47, 7.27, 1.44]]}}, "density": {"method": "The volume that VASP's r²SCAN+rVV10 gave after the learned potential's quench.", "known_error": "It was 4% from the measured density (root mean square) in 45 oxide glasses and dense films.", "g_per_cm3": 4.52}, "thermal_conductivity": {"method": "Calculated by the harmonic theory of Allen and Feldman, in r²SCAN+rVV10 without spin, by our plane-wave PAW DFT code. That relaxed the cell's atoms again at its volume, to 0.003 eV/Å, and found its force constants by perturbation theory, at 500 eV and Γ. They were interpolated to 4×4×4 wavevectors, with the long-ranged forces of the Born charges. A mode's diffusivity sums its couplings to the others by the heat flux, and we gave that sum's delta function a Gaussian's standard deviation of 1.4 meV, which is four spacings of the lower half of the modes. The modes have Bose–Einstein statistics, and the structure is frozen at every temperature. Anharmonicity, the long free paths of sound waves, any electrons' heat and a film's interfaces are left out.", "known_error": "It usually reads low, and it failed its check on films. For about 55 bulk oxide glasses at room temperature, it gave a median 0.8 of the measured value, and 0.65 to 1.1 for eight in ten. About a quarter of those were measured as diffusivities, which we multiplied by our own heat capacities. For 19 oxide and nitride films the median was 0.8 too, but that range was 0.5 to 1.6, and it predicted the changes between one laboratory's films no better than assuming none. In–Zn and In–Ga–Zn oxides read 0.45 to 0.75, and no oxide of Hf or Zr could be checked. Other temperatures are nearly unchecked, and the cold values can be much lower still, as Si₃N₄'s was at 100 K.", "at_300_k_w_per_m_k": 1.17, "along_x_y_and_z_at_300_k_w_per_m_k": [1.24, 1.12, 1.16], "by_temperature_w_per_m_k": {"100 K": 0.458, "150 K": 0.718, "200 K": 0.919, "250 K": 1.07, "300 K": 1.17, "400 K": 1.31, "500 K": 1.39, "600 K": 1.44}}, "dielectric_response": {"method": "Perturbation theory in r²SCAN+rVV10 by our DFT code, on a shifted 2×2×2 mesh, with the ions' part from the harmonic modes at Γ. One soft mode can dominate that part in a cell.", "known_error": "These weren't themselves checked against measurements. In 356 oxide cells both constants were a median 2% above those of a method in VASP, whose static constant erred by about 25% against measured oxides. That one was 1.6 to 1.8 times too high for five of nine films with much La or Zr, and only 0.4 to 0.6 of the four highest measured constants, those of Nb₂O₅, SrTa₂O₆, LaLuO₃ and a bismuth borate.", "electronic_dielectric_constant": 4.18, "static_dielectric_constant": 20.1, "mean_born_charges_e": {"Al": 3.09, "Bi": 4.14, "O": -2.25, "Ti": 4.57, "Zr": 5.02}}, "run_times": ["r²SCAN+rVV10 relaxation, perturbation theory with a field and Allen–Feldman sums in our DFT code (100 atoms): 435 s on 16 vCPUs (AMD EPYC)."]}